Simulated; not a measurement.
{"material": "amorphous Ta₀.₇In₀.₃O₂.₂ on 4H-SiC", "family": "amorphous insulators on GaN and silicon carbide", "design": {"channel": "4H-SiC", "host": "Ta", "guest": "In", "share": 0.3, "nitrogen": 0}, "what": "one cell of amorphous Ta₀.₇In₀.₃O₂.₂", "formula": "In9Ta21O66", "method": "Quenched from the melt with the learned potential PET-MAD, which also gave the vibrations, and relaxed with its cell in r²SCAN (our DFT code). The gap with vibrations is from one snapshot, so its difference from the gap at rest is noisy. A gap is at Γ. It passes over one filled level for every 20 anions, and up to as many empty ones that are spread over fewer than ten atoms. The optical permittivity is from r²SCAN in VASP.", "check_against_measurements": {"summary": "Barriers for holes were compared with 18 photoemission values from three groups, mostly of simple oxides on GaN. A change of insulator within one group's values was 0.63 eV off, against 1.03 eV for predicting no change, but among the metal oxides alone it was hardly better than predicting no change. Barriers for electrons failed the same check (1.6 eV off, no better than no change), and oxynitrides, the interface's own dipole and the other properties are unchecked.", "properties": {"barrier for holes": {"bar": "missed, with an error in a change of 0.63 eV, where 0.5 was allowed and predicting no change gives 1.03", "least_change_taken_as_resolved": "0.65 eV"}}, "failed": {"barrier for electrons": "an error in a change of 1.63 eV, against a bar of 0.50 and 1.60 for predicting no change"}}, "known_limit": "Against 12 measured cases on GaN and SiC, ten of this method's conduction edges were within about 0.8 eV, as often high as low. MgO's was about 3 eV too low, and that of an oxide of Al and Ti 1.5 eV too high. So a change in the barrier for electrons between insulators was no better than predicting none.", "caveats": ["By our own rule, a cell is partly crystallised if its cations' strongest Bragg peak is over half a perfect crystal's. Glassy ones have 0.15 to 0.4 of it, and some lie between.", "The hybrid's gaps of these glasses can miss those of real films by about 2 eV either way. Silica's is 9.9 eV against a measured 8.9 (Afanas'ev and Stesmans, 2000), and MgO's barriers on GaN are 2.3 eV for holes and 0.1 for electrons, against a measured 1.2 and 2.8 (Supardan and colleagues, 2019)."], "quench_ps": 14.1, "partly_crystallised": false, "density_g_cm3": 6.923, "optical_permittivity_zz": 3.885, "gap_ev": {"r2scan": 3.652, "hse06": 4.706, "dielectric_dependent_pbe0": 5.534, "dielectric_dependent_pbe0_with_vibrations": 5.519}, "cations": {"In": {"anions_around": 5.444, "median_bond_angstrom": 2.156}, "Ta": {"anions_around": 5.476, "median_bond_angstrom": 1.953}}, "largest_force_left_ev_angstrom": 0.029, "structure_from_learned_potential": {"lattice_angstrom": [[11.27, 0.0, 0.0], [0.0, 11.27, 0.0], [0.0, 0.0, 11.27]], "sites_fractional": [["Ta", 0.2015, 0.6499, 0.0588], ["In", 0.1551, 0.9681, 0.0498], ["O", 0.7745, 0.6207, 0.3989], ["In", 0.0062, 0.0426, 0.7702], ["O", 0.3233, 0.3845, 0.491], ["O", 0.5285, 0.9396, 0.8605], ["O", 0.4708, 0.2095, 0.1331], ["Ta", 0.792, 0.4866, 0.0227], ["O", 0.0179, 0.5496, 0.4905], ["O", 0.4197, 0.9031, 0.3188], ["O", 0.0798, 0.8053, 0.1068], ["O", 0.1668, 0.1908, 0.4597], ["Ta", 0.8509, 0.3508, 0.2804], ["O", 0.6842, 0.2887, 0.3132], ["O", 0.8384, 0.9161, 0.2163], ["O", 0.7224, 0.4802, 0.1835], ["O", 0.6788, 0.3201, 0.6708], ["O", 0.3462, 0.712, 0.9538], ["O", 0.3129, 0.5123, 0.0349], ["O", 0.7291, 0.0942, 0.148], ["In", 0.9548, 0.7689, 0.9638], ["O", 0.285, 0.7445, 0.1862], ["Ta", 0.0064, 0.3846, 0.7874], ["O", 0.0166, 0.9492, 0.9229], ["Ta", 0.4678, 0.583, 0.9549], ["O", 0.0631, 0.0467, 0.1996], ["Ta", 0.1801, 0.1315, 0.2959], ["O", 0.6705, 0.8959, 0.4939], ["O", 0.9737, 0.4581, 0.2918], ["O", 0.8506, 0.696, 0.8289], ["In", 0.6504, 0.2565, 0.1219], ["Ta", 0.3238, 0.2184, 0.5167], ["Ta", 0.8536, 0.5642, 0.5309], ["Ta", 0.6325, 0.2401, 0.8096], ["O", 0.9189, 0.2091, 0.3194], ["O", 0.6853, 0.8243, 0.7122], ["O", 0.6132, 0.0794, 0.6962], ["Ta", 0.6842, 0.9718, 0.8056], ["O", 0.7291, 0.1487, 0.4942], ["O", 0.8394, 0.3269, 0.1108], ["O", 0.1714, 0.9638, 0.398], ["Ta", 0.4527, 0.0572, 0.2187], ["Ta", 0.3545, 0.7574, 0.3334], ["Ta", 0.8187, 0.8834, 0.5608], ["O", 0.0495, 0.7258, 0.3401], ["O", 0.2834, 0.0434, 0.1705], ["O", 0.8627, 0.6263, 0.0583], ["Ta", 0.6997, 0.6668, 0.7823], ["O", 0.103, 0.6575, 0.9302], ["O", 0.1243, 0.5562, 0.1688], ["O", 0.2697, 0.2617, 0.9581], ["O", 0.2873, 0.2324, 0.681], ["O", 0.4268, 0.4103, 0.2518], ["Ta", 0.6641, 0.305, 0.4946], ["Ta", 0.7023, 0.9239, 0.112], ["O", 0.753, 0.8885, 0.9551], ["O", 0.6671, 0.5548, 0.9165], ["O", 0.2855, 0.9417, 0.9238], ["O", 0.5622, 0.4472, 0.4622], ["O", 0.3321, 0.8484, 0.6959], ["O", 0.2635, 0.5761, 0.3691], ["In", 0.5593, 0.0428, 0.5151], ["O", 0.5269, 0.5898, 0.1015], ["Ta", 0.3206, 0.326, 0.8198], ["Ta", 0.4163, 0.4828, 0.3912], ["O", 0.8078, 0.4, 0.4654], ["O", 0.2784, 0.7745, 0.4826], ["O", 0.9934, 0.2224, 0.7698], ["O", 0.5809, 0.0618, 0.329], ["O", 0.5342, 0.9729, 0.1014], ["O", 0.5252, 0.7029, 0.8353], ["O", 0.4716, 0.2279, 0.8226], ["O", 0.9064, 0.954, 0.4388], ["O", 0.1723, 0.4147, 0.7896], ["O", 0.8443, 0.9795, 0.7026], ["Ta", 0.0931, 0.5731, 0.3403], ["In", 0.6521, 0.6295, 0.2591], ["In", 0.3219, 0.337, 0.1184], ["O", 0.7172, 0.5755, 0.6486], ["O", 0.1152, 0.9668, 0.6469], ["O", 0.926, 0.4597, 0.6716], ["O", 0.3666, 0.0376, 0.5514], ["O", 0.7302, 0.1188, 0.8816], ["O", 0.3514, 0.1517, 0.3471], ["O", 0.4836, 0.6477, 0.3545], ["Ta", 0.2398, 0.9263, 0.5502], ["In", 0.0106, 0.8894, 0.2821], ["O", 0.8831, 0.7338, 0.5763], ["In", 0.7884, 0.0741, 0.3294], ["O", 0.6473, 0.7872, 0.1801], ["Ta", 0.3905, 0.8459, 0.8468], ["O", 0.4291, 0.454, 0.8447], ["O", 0.5029, 0.2273, 0.5164], ["O", 0.6614, 0.3338, 0.9489], ["O", 0.1828, 0.2746, 0.2175], ["O", 0.919, 0.4299, 0.9202]]}, "structure_after_r2scan": {"lattice_angstrom": [[10.832, 0.316, -0.146], [0.316, 11.582, -0.04], [-0.146, -0.04, 11.27]], "sites_fractional": [["Ta", 0.2016, 0.6519, 0.0611], ["In", 0.1443, 0.9717, 0.0533], ["O", 0.7789, 0.6058, 0.3827], ["In", 0.0006, 0.053, 0.7661], ["O", 0.3182, 0.3891, 0.4649], ["O", 0.5307, 0.9312, 0.8691], ["O", 0.4507, 0.2108, 0.1406], ["Ta", 0.7879, 0.4595, 0.0224], ["O", 0.0309, 0.5498, 0.4953], ["O", 0.4229, 0.9034, 0.3114], ["O", 0.0721, 0.8093, 0.1048], ["O", 0.1532, 0.2024, 0.4653], ["Ta", 0.8678, 0.3454, 0.278], ["O", 0.7088, 0.2669, 0.3255], ["O", 0.828, 0.9216, 0.2323], ["O", 0.7058, 0.4353, 0.1868], ["O", 0.6885, 0.3087, 0.6839], ["O", 0.3398, 0.7103, 0.9487], ["O", 0.3173, 0.5143, 0.0239], ["O", 0.724, 0.1016, 0.1462], ["In", 0.9483, 0.7892, 0.9541], ["O", 0.2848, 0.7456, 0.1875], ["Ta", 0.0088, 0.3858, 0.7839], ["O", 0.0156, 0.9546, 0.9136], ["Ta", 0.469, 0.5783, 0.9423], ["O", 0.0405, 0.0446, 0.1966], ["Ta", 0.1469, 0.1427, 0.2974], ["O", 0.6638, 0.8937, 0.4988], ["O", 0.9807, 0.4574, 0.298], ["O", 0.8486, 0.6847, 0.8424], ["In", 0.6292, 0.2636, 0.1462], ["Ta", 0.3187, 0.2316, 0.5077], ["Ta", 0.8558, 0.5595, 0.5235], ["Ta", 0.6417, 0.2323, 0.8222], ["O", 0.9516, 0.2043, 0.3247], ["O", 0.6871, 0.8197, 0.7191], ["O", 0.6074, 0.0765, 0.7054], ["Ta", 0.6855, 0.9643, 0.807], ["O", 0.7421, 0.1412, 0.5071], ["O", 0.8825, 0.3286, 0.1128], ["O", 0.1638, 0.9769, 0.3943], ["Ta", 0.4384, 0.0619, 0.2238], ["Ta", 0.3672, 0.7603, 0.3323], ["Ta", 0.8212, 0.876, 0.5604], ["O", 0.0354, 0.7206, 0.3341], ["O", 0.2647, 0.0513, 0.1745], ["O", 0.8212, 0.5973, 0.0896], ["Ta", 0.6978, 0.6584, 0.7784], ["O", 0.0894, 0.6576, 0.9379], ["O", 0.1409, 0.5511, 0.1727], ["O", 0.2572, 0.2774, 0.9536], ["O", 0.2965, 0.2484, 0.6755], ["O", 0.4302, 0.4176, 0.2389], ["Ta", 0.678, 0.2993, 0.5086], ["Ta", 0.6958, 0.9306, 0.1164], ["O", 0.7645, 0.8914, 0.9642], ["O", 0.6654, 0.5358, 0.8947], ["O", 0.2814, 0.9406, 0.9311], ["O", 0.5679, 0.4364, 0.466], ["O", 0.3324, 0.86, 0.6963], ["O", 0.2728, 0.593, 0.3768], ["In", 0.5626, 0.0502, 0.5181], ["O", 0.5419, 0.5868, 0.0863], ["Ta", 0.3245, 0.3305, 0.819], ["Ta", 0.4254, 0.4866, 0.3813], ["O", 0.8161, 0.3939, 0.4706], ["O", 0.2879, 0.7908, 0.4782], ["O", 0.9983, 0.2276, 0.7684], ["O", 0.5778, 0.065, 0.3316], ["O", 0.5234, 0.9831, 0.1012], ["O", 0.5216, 0.7004, 0.8306], ["O", 0.4759, 0.2236, 0.8432], ["O", 0.9096, 0.9484, 0.4464], ["O", 0.1727, 0.427, 0.7805], ["O", 0.8464, 0.9655, 0.7057], ["Ta", 0.0971, 0.575, 0.3433], ["In", 0.6747, 0.6244, 0.2263], ["In", 0.3005, 0.3467, 0.1192], ["O", 0.7139, 0.582, 0.6354], ["O", 0.1113, 0.9778, 0.6406], ["O", 0.9218, 0.4613, 0.6685], ["O", 0.3649, 0.0494, 0.5512], ["O", 0.7461, 0.1083, 0.8805], ["O", 0.3359, 0.1561, 0.3479], ["O", 0.4988, 0.6418, 0.3424], ["Ta", 0.2432, 0.94, 0.5473], ["In", 0.0142, 0.8894, 0.2866], ["O", 0.8823, 0.7247, 0.5687], ["In", 0.7936, 0.0833, 0.3308], ["O", 0.6478, 0.7906, 0.1684], ["Ta", 0.388, 0.8457, 0.8496], ["O", 0.4358, 0.4517, 0.8317], ["O", 0.5082, 0.2311, 0.5139], ["O", 0.6691, 0.3231, 0.9653], ["O", 0.1643, 0.2759, 0.2126], ["O", 0.9232, 0.4354, 0.9185]]}, "run_times": ["r²SCAN and HSE06 on the channel's crystal in our DFT code (8 atoms): 8 s on 16 vCPUs (Intel Xeon).", "melt, quench and vibrations of the glass with PET-MAD, 6 runs (96 atoms): 2,368 to 2,606 s each on 4 vCPUs (AMD EPYC).", "r²SCAN relaxation of the glass in our DFT code, 6 runs (96 atoms): 243 to 528 s each on 16 vCPUs (AMD EPYC).", "levels of the glass in our DFT code, once with HSE06 and twice with dielectric-dependent PBE0, 6 runs (96 atoms): 219 to 619 s each on 16 vCPUs (AMD EPYC, Intel Xeon).", "melt and quench of the insulator on the channel with PET-MAD, 10 runs (276 atoms): 1,402 to 4,971 s each on 16 vCPUs (AMD EPYC, Intel Xeon).", "r²SCAN relaxation of the stack in our DFT code, 10 runs (372 atoms): 168 to 1,017 s each on 16 vCPUs (AMD EPYC, Intel Xeon)."]}